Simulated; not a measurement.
{"formula": "K4NpTa3O12", "space_group": "Im-3m", "property": "effective masses", "method": {"name": "r²SCAN without spin–orbit coupling or phonons, as the bare bands' conductivity masses, averaged over each edge's carriers at 300 K", "program": "The DFT code and BoltzTraP2 26.3.1"}, "notes": ["The distance to the next band is the least at one k-point, among the states within 0.1 eV of the edge.", "The masses are averaged over magnetic domains.", "A density-of-states mass is that of one band with both spins which would hold as many carriers.", "The moments are held in their order, which a real crystal may have lost at 300 K. Another order, even of nearly the same energy, can halve or double a heavy mass.", "The calculated cell is nearly 4 copies of a smaller one. That folds the bands, so the next band can be the same one, brought from another wavevector.", "In reality an actinide's 5f bands are much changed by spin–orbit coupling and by correlation, which are left out, so the figures for any edge that is made of them are only a rough guide.", "The remaining notes are on the crystal's structure and ground state.", "A partly filled 5f shell has several states in r²SCAN, and a calculation can end in one that is up to 0.1 eV per atom above the lowest, with another gap and another ranking of the magnetic orders.", "The ground state's moments on neptunium are the spins alone, without the orbital moments that spin–orbit coupling brings. The real moments on neptunium, and their order, may be quite different, or they may vanish.", "r²SCAN puts the filled 5f levels of neptunium too high and the empty ones too low, so the real gap may be much wider than r²SCAN's, as it was by 1.5 to 2 eV in our tests of three dioxides.", "With spin–orbit coupling a gap in r²SCAN is usually too narrow, so it needn't be nearer the real one than the gap without.", "r²SCAN can choose the wrong magnetic order, or give one to a crystal that really has none."], "caution": "Some of these results are doubtful; see the notes after them.", "values": {"electron_mass_mₑ": 7.1, "electron_density_of_states_mass_mₑ": 11, "effective_density_of_conduction_states_at_300_K_per_cm3": 8.9e+20, "distance_to_the_next_conduction_band_of_its_spin_eV": 0.0, "distance_to_the_conduction_bottom_of_the_other_spin_eV": 0.39, "hole_mass_mₑ": 6.3, "hole_density_of_states_mass_mₑ": 4.5, "effective_density_of_valence_states_at_300_K_per_cm3": 2.4e+20, "distance_to_the_next_valence_band_of_its_spin_eV": 0.54, "distance_to_the_valence_top_of_the_other_spin_eV": 1.55}, "structure": {"cell": {"a": 8.129}, "sites": [["K", "8c", 0.25, 0.25, 0.25], ["Np", "2a", 0, 0, 0], ["Ta", "6b", 0, 0.5, 0.5], ["O", "12d", 0.25, 0, 0.5], ["O", "12e", 0.2596, 0, 0]], "relaxed_in": "r²SCAN", "starting_structure": "a calculated one from the Alexandria database"}, "ground_state": {"method": "r²SCAN", "program": "dft", "energy_above_hull_meV_per_atom": 36, "magnetic_order": "ferromagnetic", "kind_of_order_is_decided_in_this_method": false}, "notes_on_the_results": {"notes": ["The gap of these bands, 1.01 eV, is well under HSE06's, 2.90, so their edges may be other states than the real ones, or have other shapes.", "The remaining notes are on the crystal's structure and ground state.", "The magnetic order is undecided, since the runs disagree on how the lowest states rank. The spins lie 7.0 Å or more apart and hardly couple, so they would be paramagnetic at all but the lowest temperatures.", "A distortion to a lower symmetry strains the crystal by up to 0.3% and shifts atoms by up to 0.01 Å, which is averaged out in the structure that is given."], "on_the_method": {"known_error": "We have no test on magnets or on bands as narrow as its electrons' and holes', whose masses depend strongly on the functional, and whose real carriers often hop as small polarons."}}, "run_times": {"this_property": ["r²SCAN single point with band energies, 6 runs (20 atoms, 175 k-points, spin-polarised): from 27 s (bands at 32 k-points) to 1.9 min (bands at 320 k-points) on 16 vCPUs (Intel Xeon), summing to 6.5 min.", "BoltzTraP2, band interpolation and Boltzmann transport (20 atoms, 7 bands, 312 irreducible k-points): 6 s on 4 vCPUs (Intel Xeon).", "Together these used 1.7 vCPU-hours."]}}